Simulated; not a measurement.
{"series": "Responses to fields and strains: GaN with 2 Li on cation sites and 2 X on cation sites, in a cell of 48 formula units, stress-free", "what_changes": "the element X", "about": "These values are gathered from the members' own records, and the series may have further members that aren't given here. A pair of members is compared in the methods that have both. The methods disagree on it if two put it in opposite orders, each by more than any stated margin, and it's otherwise too close to tell if one is within that margin. Signs are counted likewise. A percentage is null where the mean size is within the margin. Agreement between methods doesn't show that they're right.", "quantities": [{"quantity": "the wurtzite phase's static permittivity along c", "methods_and_checks": ["DFT, for one domain at 0 K, from structures that the learned potential PET-MAD proposed. Each functional has its own relaxations. Against measurements, the static permittivity of stress-free cells in r²SCAN+rVV10 had errors of +0 to +1% (2 values) in GaN."], "members": [{"member": "Nb", "r²SCAN+rVV10": 11.63, "r²SCAN": 11.72, "PBEsol": 12.38, "LDA": 11.9, "HSE06": 11.4}, {"member": "Ta", "r²SCAN+rVV10": 11.36, "r²SCAN": 11.46, "PBEsol": 12.1, "LDA": 11.62, "HSE06": 11.13}, {"member": "P", "r²SCAN+rVV10": 10.91, "r²SCAN": 11.02, "PBEsol": 11.6, "LDA": 11.11, "HSE06": 10.69}], "agreement": {"margin": 0.05, "all methods": {"on_each_member's_sign": {"agree": 3, "disagree": 0}, "on_each_pair's_order": {"agree": 3, "disagree": 0}}, "r²SCAN against r²SCAN+rVV10": {"on_each_member's_sign": {"agree": 3, "disagree": 0}, "on_each_pair's_order": {"agree": 3, "disagree": 0}, "mean_difference": 0.1, "mean_absolute_difference_as_percent_of_the_mean_size": 0.9, "mean_absolute_difference_in_changes_between_members_as_percent_of_their_mean_size": 2.8}, "PBEsol against r²SCAN+rVV10": {"on_each_member's_sign": {"agree": 3, "disagree": 0}, "on_each_pair's_order": {"agree": 3, "disagree": 0}, "mean_difference": 0.727, "mean_absolute_difference_as_percent_of_the_mean_size": 6.4, "mean_absolute_difference_in_changes_between_members_as_percent_of_their_mean_size": 8.3}, "LDA against r²SCAN+rVV10": {"on_each_member's_sign": {"agree": 3, "disagree": 0}, "on_each_pair's_order": {"agree": 3, "disagree": 0}, "mean_difference": 0.243, "mean_absolute_difference_as_percent_of_the_mean_size": 2.2, "mean_absolute_difference_in_changes_between_members_as_percent_of_their_mean_size": 9.7}, "HSE06 against r²SCAN+rVV10": {"on_each_member's_sign": {"agree": 3, "disagree": 0}, "on_each_pair's_order": {"agree": 3, "disagree": 0}, "mean_difference": -0.227, "mean_absolute_difference_as_percent_of_the_mean_size": 2.0, "mean_absolute_difference_in_changes_between_members_as_percent_of_their_mean_size": 1.4}}}, {"quantity": "the wurtzite phase's e33, in C/m²", "methods_and_checks": ["DFT, for one domain at 0 K, from structures that the learned potential PET-MAD proposed. Each functional has its own relaxations. This quantity wasn't checked against measurements in GaN."], "members": [{"member": "Nb", "r²SCAN+rVV10": 0.87, "r²SCAN": 0.8, "PBEsol": 0.84, "LDA": 0.92, "HSE06": 0.84}, {"member": "Ta", "r²SCAN+rVV10": 0.87, "r²SCAN": 0.8, "PBEsol": 0.84, "LDA": 0.91, "HSE06": 0.84}, {"member": "P", "r²SCAN+rVV10": 0.77, "r²SCAN": 0.7, "PBEsol": 0.73, "LDA": 0.8, "HSE06": 0.74}], "agreement": {"margin": 0.015, "all methods": {"on_each_member's_sign": {"agree": 3, "disagree": 0}, "on_each_pair's_order": {"agree": 2, "disagree": 0, "too_close_to_tell": 1}}, "r²SCAN against r²SCAN+rVV10": {"on_each_member's_sign": {"agree": 3, "disagree": 0}, "on_each_pair's_order": {"agree": 2, "disagree": 0, "too_close_to_tell": 1}, "mean_difference": -0.07, "mean_absolute_difference_as_percent_of_the_mean_size": 8.4, "mean_absolute_difference_in_changes_between_members_as_percent_of_their_mean_size": 0.0}, "PBEsol against r²SCAN+rVV10": {"on_each_member's_sign": {"agree": 3, "disagree": 0}, "on_each_pair's_order": {"agree": 2, "disagree": 0, "too_close_to_tell": 1}, "mean_difference": -0.0333, "mean_absolute_difference_as_percent_of_the_mean_size": 4.0, "mean_absolute_difference_in_changes_between_members_as_percent_of_their_mean_size": 10.0}, "LDA against r²SCAN+rVV10": {"on_each_member's_sign": {"agree": 3, "disagree": 0}, "on_each_pair's_order": {"agree": 2, "disagree": 0, "too_close_to_tell": 1}, "mean_difference": 0.04, "mean_absolute_difference_as_percent_of_the_mean_size": 4.8, "mean_absolute_difference_in_changes_between_members_as_percent_of_their_mean_size": 20.0}, "HSE06 against r²SCAN+rVV10": {"on_each_member's_sign": {"agree": 3, "disagree": 0}, "on_each_pair's_order": {"agree": 2, "disagree": 0, "too_close_to_tell": 1}, "mean_difference": -0.03, "mean_absolute_difference_as_percent_of_the_mean_size": 3.6, "mean_absolute_difference_in_changes_between_members_as_percent_of_their_mean_size": 0.0}}}, {"quantity": "the wurtzite phase's d33 with its plane clamped, in pm/V", "methods_and_checks": ["DFT, for one domain at 0 K, from structures that the learned potential PET-MAD proposed. Each functional has its own relaxations. This quantity wasn't checked against measurements in GaN."], "members": [{"member": "Nb", "r²SCAN+rVV10": 2.44, "r²SCAN": 2.26, "PBEsol": 2.5, "LDA": 2.54, "HSE06": 2.36}, {"member": "Ta", "r²SCAN+rVV10": 2.42, "r²SCAN": 2.24, "PBEsol": 2.47, "LDA": 2.5, "HSE06": 2.36}, {"member": "P", "r²SCAN+rVV10": 2.01, "r²SCAN": 1.85, "PBEsol": 2.02, "LDA": 2.06, "HSE06": 1.94}], "agreement": {"margin": 0.05, "all methods": {"on_each_member's_sign": {"agree": 3, "disagree": 0}, "on_each_pair's_order": {"agree": 2, "disagree": 0, "too_close_to_tell": 1}}, "r²SCAN against r²SCAN+rVV10": {"on_each_member's_sign": {"agree": 3, "disagree": 0}, "on_each_pair's_order": {"agree": 2, "disagree": 0, "too_close_to_tell": 1}, "mean_difference": -0.173, "mean_absolute_difference_as_percent_of_the_mean_size": 7.6, "mean_absolute_difference_in_changes_between_members_as_percent_of_their_mean_size": 4.7}, "PBEsol against r²SCAN+rVV10": {"on_each_member's_sign": {"agree": 3, "disagree": 0}, "on_each_pair's_order": {"agree": 2, "disagree": 0, "too_close_to_tell": 1}, "mean_difference": 0.04, "mean_absolute_difference_as_percent_of_the_mean_size": 1.7, "mean_absolute_difference_in_changes_between_members_as_percent_of_their_mean_size": 11.6}, "LDA against r²SCAN+rVV10": {"on_each_member's_sign": {"agree": 3, "disagree": 0}, "on_each_pair's_order": {"agree": 2, "disagree": 0, "too_close_to_tell": 1}, "mean_difference": 0.0767, "mean_absolute_difference_as_percent_of_the_mean_size": 3.3, "mean_absolute_difference_in_changes_between_members_as_percent_of_their_mean_size": 11.6}, "HSE06 against r²SCAN+rVV10": {"on_each_member's_sign": {"agree": 3, "disagree": 0}, "on_each_pair's_order": {"agree": 2, "disagree": 0, "too_close_to_tell": 1}, "mean_difference": -0.07, "mean_absolute_difference_as_percent_of_the_mean_size": 3.1, "mean_absolute_difference_in_changes_between_members_as_percent_of_their_mean_size": 4.7}}}, {"quantity": "the wurtzite phase's thickness coupling kt², in %", "methods_and_checks": ["DFT, for one domain at 0 K, from structures that the learned potential PET-MAD proposed. Each functional has its own relaxations. This quantity wasn't checked against measurements in GaN."], "members": [{"member": "Nb", "r²SCAN+rVV10": 2.0, "r²SCAN": 1.7, "PBEsol": 1.9, "LDA": 2.2, "HSE06": 1.9}, {"member": "Ta", "r²SCAN+rVV10": 2.1, "r²SCAN": 1.7, "PBEsol": 1.9, "LDA": 2.2, "HSE06": 2.0}, {"member": "P", "r²SCAN+rVV10": 1.6, "r²SCAN": 1.3, "PBEsol": 1.4, "LDA": 1.6, "HSE06": 1.5}], "agreement": {"margin": 0.15, "all methods": {"on_each_member's_sign": {"agree": 3, "disagree": 0}, "on_each_pair's_order": {"agree": 2, "disagree": 0, "too_close_to_tell": 1}}, "r²SCAN against r²SCAN+rVV10": {"on_each_member's_sign": {"agree": 3, "disagree": 0}, "on_each_pair's_order": {"agree": 2, "disagree": 0, "too_close_to_tell": 1}, "mean_difference": -0.333, "mean_absolute_difference_as_percent_of_the_mean_size": 17.5, "mean_absolute_difference_in_changes_between_members_as_percent_of_their_mean_size": 20.0}, "PBEsol against r²SCAN+rVV10": {"on_each_member's_sign": {"agree": 3, "disagree": 0}, "on_each_pair's_order": {"agree": 2, "disagree": 0, "too_close_to_tell": 1}, "mean_difference": -0.167, "mean_absolute_difference_as_percent_of_the_mean_size": 8.8, "mean_absolute_difference_in_changes_between_members_as_percent_of_their_mean_size": 20.0}, "LDA against r²SCAN+rVV10": {"on_each_member's_sign": {"agree": 3, "disagree": 0}, "on_each_pair's_order": {"agree": 2, "disagree": 0, "too_close_to_tell": 1}, "mean_difference": 0.1, "mean_absolute_difference_as_percent_of_the_mean_size": 5.3, "mean_absolute_difference_in_changes_between_members_as_percent_of_their_mean_size": 40.0}, "HSE06 against r²SCAN+rVV10": {"on_each_member's_sign": {"agree": 3, "disagree": 0}, "on_each_pair's_order": {"agree": 2, "disagree": 0, "too_close_to_tell": 1}, "mean_difference": -0.1, "mean_absolute_difference_as_percent_of_the_mean_size": 5.3, "mean_absolute_difference_in_changes_between_members_as_percent_of_their_mean_size": 0.0}}}, {"quantity": "the wurtzite phase's C33, in GPa", "methods_and_checks": ["DFT, for one domain at 0 K, from structures that the learned potential PET-MAD proposed. Each functional has its own relaxations. Against measurements, the stiffness of stress-free cells in r²SCAN+rVV10 had errors of −2 to +5% (5 values) in GaN."], "members": [{"member": "Nb", "r²SCAN+rVV10": 358.0, "r²SCAN": 355.0, "PBEsol": 338.0, "LDA": 361.0, "HSE06": 356.0}, {"member": "Ta", "r²SCAN+rVV10": 359.0, "r²SCAN": 355.0, "PBEsol": 339.0, "LDA": 362.0, "HSE06": 356.0}, {"member": "P", "r²SCAN+rVV10": 383.0, "r²SCAN": 378.0, "PBEsol": 361.0, "LDA": 387.0, "HSE06": 380.0}], "agreement": {"margin": 1.5, "all methods": {"on_each_member's_sign": {"agree": 3, "disagree": 0}, "on_each_pair's_order": {"agree": 2, "disagree": 0, "too_close_to_tell": 1}}, "r²SCAN against r²SCAN+rVV10": {"on_each_member's_sign": {"agree": 3, "disagree": 0}, "on_each_pair's_order": {"agree": 2, "disagree": 0, "too_close_to_tell": 1}, "mean_difference": -4.0, "mean_absolute_difference_as_percent_of_the_mean_size": 1.1, "mean_absolute_difference_in_changes_between_members_as_percent_of_their_mean_size": 8.0}, "PBEsol against r²SCAN+rVV10": {"on_each_member's_sign": {"agree": 3, "disagree": 0}, "on_each_pair's_order": {"agree": 2, "disagree": 0, "too_close_to_tell": 1}, "mean_difference": -20.7, "mean_absolute_difference_as_percent_of_the_mean_size": 5.6, "mean_absolute_difference_in_changes_between_members_as_percent_of_their_mean_size": 8.0}, "LDA against r²SCAN+rVV10": {"on_each_member's_sign": {"agree": 3, "disagree": 0}, "on_each_pair's_order": {"agree": 2, "disagree": 0, "too_close_to_tell": 1}, "mean_difference": 3.33, "mean_absolute_difference_as_percent_of_the_mean_size": 0.9, "mean_absolute_difference_in_changes_between_members_as_percent_of_their_mean_size": 4.0}, "HSE06 against r²SCAN+rVV10": {"on_each_member's_sign": {"agree": 3, "disagree": 0}, "on_each_pair's_order": {"agree": 2, "disagree": 0, "too_close_to_tell": 1}, "mean_difference": -2.67, "mean_absolute_difference_as_percent_of_the_mean_size": 0.7, "mean_absolute_difference_in_changes_between_members_as_percent_of_their_mean_size": 4.0}}}]}